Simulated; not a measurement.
{"formula": "BaYAuSe3", "space_group": "Cmcm", "property": "refractive index and optical absorption", "method": {"name": "r²SCAN+rVV10 by independent particles, moved to HSE06's gap, without excitons, local fields, phonons or spin–orbit coupling", "program": "dft", "known_error": "In our tests on 54 crystals with direct gaps over 1.2 eV, it missed the refractive index measured below the gap by 3% on average, while Abbe numbers were about a quarter too high, and absorption near the edge was often only half the measured."}, "notes": ["If p, d or f levels of Au form a band edge, spin–orbit coupling mixes them, which can brighten a weak or forbidden transition, though not one that parity forbids, and can shrink the spread between polarisations.", "The onsets share the error of HSE06's gap. In our tests on 150 semiconductors to which it gave 1 to 4 eV, HSE06 missed the measured gap by 0.3 eV on average, and was up to about 1 eV too narrow in ionic ones.", "Coordinates of k are in the reciprocal axes of the conventional cell.", "The remaining notes are on the crystal's structure and ground state.", "The gap in r²SCAN+rVV10 is typically 20 to 30% too narrow, by our tests."], "caution": "Some of these results are doubtful; see the notes after them.", "structure": {"cell": {"a": 4.213, "b": 14.101, "c": 10.664}, "sites": [["Ba", "4c", 0, 0.2481, 0.25], ["Y", "4a", 0, 0, 0], ["Au", "4c", 0, 0.5368, 0.25], ["Se", "4c", 0, 0.9213, 0.25], ["Se", "8f", 0, 0.3615, 0.5485]], "relaxed_in": "r²SCAN+rVV10", "starting_structure": "a calculated one from the Alexandria database"}, "values": {"refractive_index_at_long_wavelengths": 2.7, "electronic_permittivity": 7.27, "refractive_index_at_589_nm": 2.98, "refractive_index_at_589_nm_by_polarisation": {"along a": 3.03, "along b": 2.9, "along c": 3.01}, "birefringence_at_long_wavelengths": 0.07, "birefringence_at_589_nm": 0.123, "abbe_number": null, "onset_of_direct_absorption_at_1_per_μm_eV": 2.27, "onset_above_band_gap_eV": 0.32, "onset_of_direct_absorption_at_10_per_μm_eV": 3.11, "direct_absorption_at_589_nm_per_μm": 0, "efficiency_of_an_ideal_solar_cell_0.5_μm_thick_by_direct_absorption_percent": 14.0}, "ground_state": {"method": "r²SCAN+rVV10", "program": "dft", "energy_above_hull_meV_per_atom": 16, "magnetic_order": "none"}, "notes_on_the_results": {"notes": ["Every transition is moved up by 0.49 eV, which makes the least direct gap 2.20 eV, as in HSE06. The band gap in HSE06 is 1.94 eV, and without phonons nothing is absorbed between the two.", "The transition across r²SCAN+rVV10's least direct gap, at a point near k = (0, 0.5, 0), is weak: its Kane energy 2|p|²/m is 0.25 eV, as a mean over polarisations (0.74 along a, 0.00 along b and 0.00 along c). The first transition at that point whose mean Kane energy is 1 eV or more lies 0.85 eV higher.", "Some polarisation reaches 1 per μm at 2.22 eV, and at 2.61 eV all of them do, a spread of 0.39 eV. By axis, it is first reached at 2.22 eV along a, 2.61 eV along b and 2.33 eV along c.", "Up to 9 eV, the mean ε₂, smoothed, has a peak of 14 at 4.1 eV.", "The mean index rises by 0.2600 from 656 to 486 nm, for an Abbe number of 7.6, which doesn't count, since the crystal absorbs at or near those wavelengths.", "Sunlight (AM1.5G) offers 15.9 mA/cm² above the band gap of 1.94 eV, of which a film 500 nm thick on a mirror, with no reflection at its front, absorbs 9.3 by direct transitions. With only the radiative loss of a perfect absorber with that gap, a film's efficiency would be 14.0%.", "Spin–orbit coupling, which is left out, narrows the least direct gap by 0.06 eV, and may move the onsets by as much."]}, "run_times": {"this_property": ["HSE06 single point with band energies (12 atoms, 48 k-points, bands at 1 k-point): 36 s on 16 vCPUs (AMD EPYC).", "r²SCAN+rVV10 single point with independent-particle optics, 2 runs (12 atoms, 81 k-points): 42 s (1 k-point for the optics, 42 empty bands) and 13 min (78 empty bands) on 4 vCPUs (AMD EPYC).", "Together these used 63 vCPU-minutes."]}}